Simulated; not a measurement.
{"formula": "SrPd2As2", "space_group": "P4/nmm", "property": "orbital make-up of the electronic states", "method": {"name": "r²SCAN, with Löwdin's projections of the states", "program": "our DFT code", "known_error": "In our tests on 61 crystals, our DFT code and VASP agreed within 0.05 eV on a centre and 1 point on a share nine times in ten, but another choice of orbitals often changes a share by 10 to 60% of itself, and typically moves a centre by 0.1 eV, or by 0.3 for an early metal's d and 0.7 for a metal's p."}, "notes": ["Our DFT code projects the states on free atoms' orbitals, made orthogonal by Löwdin's method, and our own script averages over energy, so counts and shares are approximate.", "A shell's centre is the mean energy of the middle 80% of its filled states, over all its element's atoms, and its marks are the means around their 10% and 90% points. Its count includes its share of the bonds, so a formally empty shell has one too.", "Energies are from the Fermi level, and states are counted down to −12 eV, or −17 for As 4s and As 4p. A shell may have gaps between its marks, so its centre is a mean and needn't be a level. Weight in a distant band can pull a mark far out, and the centre too.", "Densities of states are of both spins, and are converged to about 5%, except beside narrow peaks and in dips. Those at the Fermi level are averaged over about 0.1 eV, so beside a steep edge they take in its tail.", "The rest of the states lies in shells that aren't named, such as most elements' outer s, or in no orbital, as between the atoms. Most metals' empty p shells aren't projected on, so their neighbours' counts and shares take in part of that weight.", "The empty d shell of Sr is projected on for the shares, and not for the counts.", "The d shell of Sr is wide enough to take in part of the neighbours' states, so its weight at the Fermi level can be too high."], "structure": {"origin_choice": 2, "cell": {"a": 4.462, "c": 10.041}, "sites": [["Sr", "2c", 0.25, 0.25, 0.251], ["Pd", "2a", 0.75, 0.25, 0], ["Pd", "2c", 0.25, 0.25, 0.6204], ["As", "2b", 0.75, 0.25, 0.5], ["As", "2c", 0.25, 0.25, 0.8705]], "relaxed_in": "r²SCAN", "starting_structure": "a calculated one from the Alexandria database"}, "values": {"filled_shells": {"Pd 4d": {"electrons_per_atom": 9.3, "centre_eV": -3.35, "lower_mark_eV": -5.1, "upper_mark_eV": -1.5}, "As 4s": {"electrons_per_atom": 1.7, "centre_eV": -11.22, "lower_mark_eV": -12.4, "upper_mark_eV": -4.9}, "As 4p": {"electrons_per_atom": 3.8, "centre_eV": -3.5, "lower_mark_eV": -5.7, "upper_mark_eV": -0.6}}, "states_at_the_fermi_level_per_eV_per_atom": 0.48, "mean_states_per_eV_per_atom_in_ranges_from_the_fermi_level": {"−1.5 to 0 eV": 0.57, "−0.3 to 0 eV": 0.55, "0 to 0.3 eV": 0.39, "0 to 1.5 eV": 0.35}, "shares_at_the_fermi_level_percent": {"As 4p": 44, "Pd 4d": 32, "Sr 4d": 14, "As 4s": 4, "the rest": 6}, "states_at_the_fermi_level_per_eV_per_atom_of_its_element": {"Sr 4d": 0.34, "Pd 4d": 0.38, "As 4s": 0.047, "As 4p": 0.53}}, "ground_state": {"method": "r²SCAN", "program": "our DFT code", "energy_above_hull_meV_per_atom": 8, "magnetic_order": "none"}, "notes_on_the_results": {"notes": ["Within 1.5 eV of the Fermi level the density of states, per eV and atom and averaged over about 0.1 eV, is highest (0.75) at −0.90 eV. Within 1.5 eV of the Fermi level it is lowest (0.25) at the upper end of that range.", "The remaining notes are on the crystal's structure and ground state.", "Another structure of this formula, one from the Materials Project in space group I4/mmm, lies 8 meV per atom below the crystal."]}, "run_times": {"this_property": ["Our DFT code, r²SCAN single point with density of states, 2 runs (10 atoms, 256 k-points, 1,575-point k-mesh for the density of states): 11 to 35 s each on 16 vCPUs.", "Of these, the runs added for the analysis of the shells (methods run: r²SCAN) used 9.3 vCPU-minutes.", "Of these, the runs added for the analysis of the Fermi level (methods run: r²SCAN) used 2.9 vCPU-minutes.", "A calculation may also rest on runs that weren't added for it."]}}